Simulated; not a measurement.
{"material": "amorphous Dy₀.₆Er₀.₄O₁.₅ on 4H-SiC", "family": "amorphous insulators on GaN and silicon carbide", "design": {"channel": "4H-SiC", "host": "Dy", "guest": "Er", "share": 0.4, "nitrogen": 0}, "what": "one periodic stack of partly crystallised Dy₀.₆Er₀.₄O₁.₅ and 4H-SiC(0001), with two interfaces", "formula": "Dy23Er15C120H24O69Si120", "method": "Quenched from the melt with the learned potential PET-MAD, and partly relaxed in r²SCAN (our DFT code) with the channel's inner planes held. The barriers use this stack's line-up, HSE06 edges for the channel, and dielectric-dependent PBE0 edges for the vibrating glass. The channel is two mirrored halves, whose backs are capped with hydrogen and face each other across a gap.", "check_against_measurements": {"summary": "Barriers for holes were compared with 18 photoemission values from three groups, mostly of simple oxides on GaN. A change of insulator within one group's values was 0.63 eV off, against 1.03 eV for predicting no change, but among the metal oxides alone it was hardly better than predicting no change. Barriers for electrons failed the same check (1.6 eV off, no better than no change), and oxynitrides, the interface's own dipole and the other properties are unchecked.", "properties": {"barrier for holes": {"bar": "missed, with an error in a change of 0.63 eV, where 0.5 was allowed and predicting no change gives 1.03", "least_change_taken_as_resolved": "0.65 eV"}}, "failed": {"barrier for electrons": "an error in a change of 1.63 eV, against a bar of 0.50 and 1.60 for predicting no change"}}, "known_limit": "Against 12 measured cases on GaN and SiC, ten of this method's conduction edges were within about 0.8 eV, as often high as low. MgO's was about 3 eV too low, and that of an oxide of Al and Ti 1.5 eV too high. So a change in the barrier for electrons between insulators was no better than predicting none. Where our DFT code holds a lanthanide's 4f shell in the core, it uses pslibrary's PAW files with an added f projector. That projector was set by agreement with VASP, so a repeat in VASP isn't wholly independent.", "caveats": ["The learned potential treated Dy as Y. DFT has Dy with its 4f shell in the core, so the edges leave out any 4f levels.", "The learned potential treated Er as Y. DFT has Er with its 4f shell in the core, so the edges leave out any 4f levels.", "By our own rule, a cell is partly crystallised if its cations' strongest Bragg peak is over half a perfect crystal's. Glassy ones have 0.15 to 0.4 of it, and some lie between.", "The hybrid's gaps of these glasses can miss those of real films by about 2 eV either way. Silica's is 9.9 eV against a measured 8.9 (Afanas'ev and Stesmans, 2000), and MgO's barriers on GaN are 2.3 eV for holes and 0.1 for electrons, against a measured 1.2 and 2.8 (Supardan and colleagues, 2019)."], "quench_ps": 13.8, "partly_crystallised": true, "strongest_bragg_peak_of_the_cations": 0.708, "barriers_ev": {"electrons": -0.636, "holes": 3.081}, "r2scan_gap_at_one_k_point_ev": 1.494, "largest_force_left_ev_angstrom": 0.058, "structure_from_learned_potential": {"lattice_angstrom": [[9.228, 5.328, 0.0], [-9.228, 5.328, 0.0], [0.0, 0.0, 48.018]], "sites_fractional": [["Si", 0.0027, 0.5013, 0.5706], ["Si", 0.1668, 0.8344, 0.5717], ["Si", 0.9998, 0.0003, 0.5715], ["Si", 0.1676, 0.3342, 0.5701], ["Si", 0.3365, 0.6721, 0.5716], ["Si", 0.3329, 0.1677, 0.5719], ["Si", 0.5039, 0.5083, 0.5707], ["Si", 0.6683, 0.8407, 0.571], ["Si", 0.502, 0.0048, 0.5713], ["Si", 0.6682, 0.3395, 0.5715], ["Si", 0.8323, 0.6694, 0.57], ["Si", 0.8351, 0.1692, 0.5703], ["C", 0.1682, 0.6696, 0.558], ["C", 0.3331, 0.0014, 0.5585], ["C", 0.1675, 0.1672, 0.5579], ["C", 0.3344, 0.5034, 0.5579], ["C", 0.5007, 0.838, 0.5579], ["C", 0.4995, 0.3364, 0.5584], ["C", 0.6683, 0.6724, 0.5571], ["C", 0.8358, 0.0036, 0.5573], ["C", 0.6681, 0.1711, 0.5579], ["C", 0.8357, 0.5032, 0.5578], ["C", 0.0015, 0.8349, 0.558], ["C", 0.0016, 0.3353, 0.5573], ["Si", 0.167, 0.6674, 0.5186], ["Si", 0.333, 0.0, 0.5188], ["Si", 0.1668, 0.1666, 0.5186], ["Si", 0.3335, 0.5007, 0.5186], ["Si", 0.5, 0.8342, 0.5186], ["Si", 0.4996, 0.3336, 0.5188], ["Si", 0.6668, 0.6677, 0.5182], ["Si", 0.8338, 0.0005, 0.5184], ["Si", 0.6667, 0.1673, 0.5186], ["Si", 0.8336, 0.5003, 0.5185], ["Si", 0.0004, 0.8337, 0.5185], ["Si", 0.0002, 0.3336, 0.5182], ["C", 0.1667, 0.5, 0.5053], ["C", 0.3333, 0.8333, 0.5053], ["C", 0.1667, 1.0, 0.5053], ["C", 0.3333, 0.3333, 0.5053], ["C", 0.5, 0.6667, 0.5053], ["C", 0.5, 0.1667, 0.5053], ["C", 0.6667, 0.5, 0.5053], ["C", 0.8333, 0.8333, 0.5053], ["C", 0.6667, 1.0, 0.5053], ["C", 0.8333, 0.3333, 0.5053], ["C", 0.0, 0.6667, 0.5053], ["C", 0.0, 0.1667, 0.5053], ["Si", 0.1667, 0.5, 0.4658], ["Si", 0.3333, 0.8333, 0.4658], ["Si", 0.1667, 1.0, 0.4658], ["Si", 0.3333, 0.3333, 0.4658], ["Si", 0.5, 0.6667, 0.4658], ["Si", 0.5, 0.1667, 0.4658], ["Si", 0.6667, 0.5, 0.4658], ["Si", 0.8333, 0.8333, 0.4658], ["Si", 0.6667, 1.0, 0.4658], ["Si", 0.8333, 0.3333, 0.4658], ["Si", 0.0, 0.6667, 0.4658], ["Si", 0.0, 0.1667, 0.4658], ["C", 0.1667, 0.6667, 0.4527], ["C", 0.3333, 0.0, 0.4527], ["C", 0.1667, 0.1667, 0.4527], ["C", 0.3333, 0.5, 0.4527], ["C", 0.5, 0.8333, 0.4527], ["C", 0.5, 0.3333, 0.4527], ["C", 0.6667, 0.6667, 0.4527], ["C", 0.8333, 0.0, 0.4527], ["C", 0.6667, 0.1667, 0.4527], ["C", 0.8333, 0.5, 0.4527], ["C", 0.0, 0.8333, 0.4527], ["C", 0.0, 0.3333, 0.4527], ["Si", 0.1667, 0.6667, 0.4134], ["Si", 0.3333, 0.0, 0.4134], ["Si", 0.1667, 0.1667, 0.4134], ["Si", 0.3333, 0.5, 0.4134], ["Si", 0.5, 0.8333, 0.4134], ["Si", 0.5, 0.3333, 0.4134], ["Si", 0.6667, 0.6667, 0.4134], ["Si", 0.8333, 0.0, 0.4134], ["Si", 0.6667, 0.1667, 0.4134], ["Si", 0.8333, 0.5, 0.4134], ["Si", 0.0, 0.8333, 0.4134], ["Si", 0.0, 0.3333, 0.4134], ["C", 1.0, 0.5, 0.4004], ["C", 0.1667, 0.8333, 0.4004], ["C", 0.0, 0.0, 0.4004], ["C", 0.1667, 0.3333, 0.4004], ["C", 0.3333, 0.6667, 0.4004], ["C", 0.3333, 0.1667, 0.4004], ["C", 0.5, 0.5, 0.4004], ["C", 0.6667, 0.8333, 0.4004], ["C", 0.5, 1.0, 0.4004], ["C", 0.6667, 0.3333, 0.4004], ["C", 0.8333, 0.6667, 0.4004], ["C", 0.8333, 0.1667, 0.4004], ["Si", 1.0, 0.5, 0.361], ["Si", 0.1667, 0.8333, 0.361], ["Si", 0.0, 0.0, 0.361], ["Si", 0.1667, 0.3333, 0.361], ["Si", 0.3333, 0.6667, 0.361], ["Si", 0.3333, 0.1667, 0.361], ["Si", 0.5, 0.5, 0.361], ["Si", 0.6667, 0.8333, 0.361], ["Si", 0.5, 1.0, 0.361], ["Si", 0.6667, 0.3333, 0.361], ["Si", 0.8333, 0.6667, 0.361], ["Si", 0.8333, 0.1667, 0.361], ["C", 0.1667, 0.6667, 0.3478], ["C", 0.3333, 0.0, 0.3478], ["C", 0.1667, 0.1667, 0.3478], ["C", 0.3333, 0.5, 0.3478], ["C", 0.5, 0.8333, 0.3478], ["C", 0.5, 0.3333, 0.3478], ["C", 0.6667, 0.6667, 0.3478], ["C", 0.8333, 0.0, 0.3478], ["C", 0.6667, 0.1667, 0.3478], ["C", 0.8333, 0.5, 0.3478], ["C", 0.0, 0.8333, 0.3478], ["C", 0.0, 0.3333, 0.3478], ["H", 0.1667, 0.6667, 0.3255], ["H", 0.3333, 0.0, 0.3255], ["H", 0.1667, 0.1667, 0.3255], ["H", 0.3333, 0.5, 0.3255], ["H", 0.5, 0.8333, 0.3255], ["H", 0.5, 0.3333, 0.3255], ["H", 0.6667, 0.6667, 0.3255], ["H", 0.8333, 0.0, 0.3255], ["H", 0.6667, 0.1667, 0.3255], ["H", 0.8333, 0.5, 0.3255], ["H", 0.0, 0.8333, 0.3255], ["H", 0.0, 0.3333, 0.3255], ["Si", 0.0007, 0.5036, 0.0001], ["Si", 0.1668, 0.8329, 0.0015], ["Si", 0.0079, 0.0029, 0.9992], ["Si", 0.1585, 0.3291, 0.9999], ["Si", 0.3324, 0.6647, 0.998], ["Si", 0.3358, 0.1762, 0.9999], ["Si", 0.5024, 0.503, 0.0005], ["Si", 0.6689, 0.8352, 0.9982], ["Si", 0.4941, 0.0032, 0.9996], ["Si", 0.6713, 0.3348, 0.9992], ["Si", 0.8327, 0.6684, 0.9992], ["Si", 0.8277, 0.1614, 0.9995], ["C", 0.1691, 0.6667, 0.0132], ["C", 0.3305, 0.0042, 0.0134], ["C", 0.1676, 0.1694, 0.0136], ["C", 0.3312, 0.4986, 0.0122], ["C", 0.4993, 0.8344, 0.0111], ["C", 0.5052, 0.3373, 0.0129], ["C", 0.6677, 0.6699, 0.0129], ["C", 0.8362, 0.9996, 0.0122], ["C", 0.6642, 0.1658, 0.013], ["C", 0.8344, 0.503, 0.0129], ["C", 0.9995, 0.8327, 0.013], ["C", 0.9941, 0.3324, 0.0127], ["Si", 0.1674, 0.6664, 0.0524], ["Si", 0.333, 0.0011, 0.0525], ["Si", 0.1667, 0.167, 0.0525], ["Si", 0.3328, 0.4999, 0.0519], ["Si", 0.4999, 0.8333, 0.0515], ["Si", 0.5011, 0.3339, 0.0523], ["Si", 0.6671, 0.6676, 0.0522], ["Si", 0.8339, 0.9998, 0.0518], ["Si", 0.6662, 0.1665, 0.0522], ["Si", 0.8334, 0.5006, 0.0522], ["Si", 0.9995, 0.8331, 0.0523], ["Si", 0.9986, 0.3329, 0.0522], ["C", 0.1667, 0.5, 0.0654], ["C", 0.3333, 0.8333, 0.0654], ["C", 0.1667, 1.0, 0.0654], ["C", 0.3333, 0.3333, 0.0654], ["C", 0.5, 0.6667, 0.0654], ["C", 0.5, 0.1667, 0.0654], ["C", 0.6667, 0.5, 0.0654], ["C", 0.8333, 0.8333, 0.0654], ["C", 0.6667, 1.0, 0.0654], ["C", 0.8333, 0.3333, 0.0654], ["C", 0.0, 0.6667, 0.0654], ["C", 0.0, 0.1667, 0.0654], ["Si", 0.1667, 0.5, 0.1049], ["Si", 0.3333, 0.8333, 0.1049], ["Si", 0.1667, 1.0, 0.1049], ["Si", 0.3333, 0.3333, 0.1049], ["Si", 0.5, 0.6667, 0.1049], ["Si", 0.5, 0.1667, 0.1049], ["Si", 0.6667, 0.5, 0.1049], ["Si", 0.8333, 0.8333, 0.1049], ["Si", 0.6667, 1.0, 0.1049], ["Si", 0.8333, 0.3333, 0.1049], ["Si", 0.0, 0.6667, 0.1049], ["Si", 0.0, 0.1667, 0.1049], ["C", 0.1667, 0.6667, 0.118], ["C", 0.3333, 0.0, 0.118], ["C", 0.1667, 0.1667, 0.118], ["C", 0.3333, 0.5, 0.118], ["C", 0.5, 0.8333, 0.118], ["C", 0.5, 0.3333, 0.118], ["C", 0.6667, 0.6667, 0.118], ["C", 0.8333, 0.0, 0.118], ["C", 0.6667, 0.1667, 0.118], ["C", 0.8333, 0.5, 0.118], ["C", 0.0, 0.8333, 0.118], ["C", 0.0, 0.3333, 0.118], ["Si", 0.1667, 0.6667, 0.1573], ["Si", 0.3333, 0.0, 0.1573], ["Si", 0.1667, 0.1667, 0.1573], ["Si", 0.3333, 0.5, 0.1573], ["Si", 0.5, 0.8333, 0.1573], ["Si", 0.5, 0.3333, 0.1573], ["Si", 0.6667, 0.6667, 0.1573], ["Si", 0.8333, 0.0, 0.1573], ["Si", 0.6667, 0.1667, 0.1573], ["Si", 0.8333, 0.5, 0.1573], ["Si", 0.0, 0.8333, 0.1573], ["Si", 0.0, 0.3333, 0.1573], ["C", 1.0, 0.5, 0.1703], ["C", 0.1667, 0.8333, 0.1703], ["C", 0.0, 0.0, 0.1703], ["C", 0.1667, 0.3333, 0.1703], ["C", 0.3333, 0.6667, 0.1703], ["C", 0.3333, 0.1667, 0.1703], ["C", 0.5, 0.5, 0.1703], ["C", 0.6667, 0.8333, 0.1703], ["C", 0.5, 1.0, 0.1703], ["C", 0.6667, 0.3333, 0.1703], ["C", 0.8333, 0.6667, 0.1703], ["C", 0.8333, 0.1667, 0.1703], ["Si", 1.0, 0.5, 0.2097], ["Si", 0.1667, 0.8333, 0.2097], ["Si", 0.0, 0.0, 0.2097], ["Si", 0.1667, 0.3333, 0.2097], ["Si", 0.3333, 0.6667, 0.2097], ["Si", 0.3333, 0.1667, 0.2097], ["Si", 0.5, 0.5, 0.2097], ["Si", 0.6667, 0.8333, 0.2097], ["Si", 0.5, 1.0, 0.2097], ["Si", 0.6667, 0.3333, 0.2097], ["Si", 0.8333, 0.6667, 0.2097], ["Si", 0.8333, 0.1667, 0.2097], ["C", 0.1667, 0.6667, 0.2229], ["C", 0.3333, 0.0, 0.2229], ["C", 0.1667, 0.1667, 0.2229], ["C", 0.3333, 0.5, 0.2229], ["C", 0.5, 0.8333, 0.2229], ["C", 0.5, 0.3333, 0.2229], ["C", 0.6667, 0.6667, 0.2229], ["C", 0.8333, 0.0, 0.2229], ["C", 0.6667, 0.1667, 0.2229], ["C", 0.8333, 0.5, 0.2229], ["C", 0.0, 0.8333, 0.2229], ["C", 0.0, 0.3333, 0.2229], ["H", 0.1667, 0.6667, 0.2452], ["H", 0.3333, 0.0, 0.2452], ["H", 0.1667, 0.1667, 0.2452], ["H", 0.3333, 0.5, 0.2452], ["H", 0.5, 0.8333, 0.2452], ["H", 0.5, 0.3333, 0.2452], ["H", 0.6667, 0.6667, 0.2452], ["H", 0.8333, 0.0, 0.2452], ["H", 0.6667, 0.1667, 0.2452], ["H", 0.8333, 0.5, 0.2452], ["H", 0.0, 0.8333, 0.2452], ["H", 0.0, 0.3333, 0.2452], ["O", 0.1398, 0.3185, 0.9663], ["Dy", 0.1929, 0.5076, 0.6318], ["O", 0.7433, 0.6958, 0.8982], ["Er", 0.1642, 0.675, 0.9354], ["O", 0.3309, 0.1621, 0.6064], ["O", 0.6859, 0.1819, 0.9144], ["O", 0.4492, 0.12, 0.7491], ["Dy", 0.4326, 0.3076, 0.7604], ["O", 0.5041, 0.0179, 0.6055], ["Er", 0.8849, 0.3292, 0.9378], ["O", 0.671, 0.3479, 0.6053], ["O", 0.6214, 0.6971, 0.841], ["O", 0.8511, 0.9541, 0.6633], ["O", 0.3144, 0.221, 0.8061], ["Dy", 0.7009, 0.7225, 0.6336], ["O", 0.6277, 0.0662, 0.8015], ["O", 0.8523, 0.2204, 0.6619], ["O", 0.3673, 0.8798, 0.915], ["Dy", 0.9331, 0.6823, 0.8817], ["Er", 0.93, 0.4021, 0.6924], ["O", 0.5071, 0.508, 0.9664], ["O", 0.1348, 0.4692, 0.9141], ["O", 0.4632, 0.416, 0.9119], ["Dy", 0.4209, 0.3574, 0.6353], ["O", 0.0693, 0.56, 0.6611], ["O", 0.6444, 0.4281, 0.7815], ["Dy", 0.3141, 0.4488, 0.9409], ["O", 0.1631, 0.3294, 0.6044], ["O", 0.6904, 0.7567, 0.787], ["Er", 0.8689, 0.8606, 0.937], ["O", 0.0123, 0.5026, 0.6049], ["O", 0.7219, 0.9829, 0.7347], ["O", 0.6879, 0.1968, 0.7101], ["O", 0.3074, 0.4498, 0.8547], ["O", 0.9594, 0.6566, 0.7913], ["O", 0.5449, 0.5553, 0.6627], ["Er", 0.5297, 0.5224, 0.8721], ["Er", 0.7122, 0.0251, 0.688], ["Dy", 0.6503, 0.1163, 0.7546], ["O", 0.8684, 0.2918, 0.7693], ["O", 0.6908, 0.344, 0.9651], ["Er", 0.688, 0.5629, 0.6968], ["O", 0.9363, 0.0748, 0.8413], ["Dy", 0.0421, 0.2465, 0.7527], ["O", 0.4579, 0.3492, 0.7135], ["O", 0.7942, 0.9762, 0.9103], ["O", 0.2607, 0.9222, 0.8239], ["Dy", 0.8739, 0.209, 0.8172], ["Er", 0.7551, 0.6302, 0.8158], ["O", 0.8283, 0.6694, 0.6042], ["Er", 0.8287, 0.8853, 0.7548], ["Dy", 0.4605, 0.1372, 0.6976], ["O", 0.6778, 0.8416, 0.9638], ["Dy", 0.5619, 0.8266, 0.8136], ["O", 0.8437, 0.483, 0.9083], ["O", 0.0673, 0.1068, 0.7188], ["O", 0.8348, 0.5022, 0.7178], ["O", 0.0819, 0.4228, 0.8161], ["Dy", 0.994, 0.9088, 0.6891], ["O", 0.3222, 0.6497, 0.9631], ["O", 0.9973, 0.9982, 0.6052], ["Dy", 0.6757, 0.1898, 0.6318], ["O", 0.5641, 0.9024, 0.8575], ["Er", 0.2381, 0.3163, 0.7009], ["O", 0.9338, 0.8057, 0.8426], ["Er", 0.281, 0.0095, 0.9413], ["O", 0.5069, 0.2355, 0.6559], ["O", 0.6703, 0.8499, 0.6044], ["O", 0.8604, 0.6914, 0.6642], ["O", 0.8232, 0.6695, 0.9647], ["O", 0.0724, 0.8349, 0.9135], ["Dy", 0.8481, 0.4851, 0.7618], ["O", 0.82, 0.7655, 0.7187], ["O", 0.9791, 0.067, 0.7837], ["O", 0.3412, 0.1932, 0.966], ["O", 0.8385, 0.173, 0.6045], ["O", 0.2673, 0.3748, 0.7626], ["Er", 0.7699, 0.8974, 0.8692], ["O", 0.8079, 0.147, 0.9655], ["Dy", 0.3707, 0.9005, 0.8702], ["Er", 0.9844, 0.6569, 0.6316], ["O", 0.3342, 0.6725, 0.6054], ["O", 0.4765, 0.0087, 0.9658], ["O", 0.2246, 0.9914, 0.6757], ["O", 0.5227, 0.0011, 0.6666], ["O", 0.8753, 0.3052, 0.8567], ["Dy", 0.3345, 0.9946, 0.6357], ["O", 0.6914, 0.4783, 0.8526], ["O", 0.144, 0.6682, 0.8621], ["O", 0.0059, 0.5145, 0.9658], ["O", 0.3433, 0.6758, 0.8044], ["O", 0.5157, 0.5254, 0.6047], ["Dy", 0.6155, 0.9795, 0.9357], ["O", 0.4795, 0.134, 0.8597], ["O", 0.0896, 0.3846, 0.7155], ["O", 0.0295, 0.0016, 0.9655], ["Dy", 0.6627, 0.4886, 0.9378], ["Er", 0.9834, 0.1437, 0.6333], ["Dy", 0.6946, 0.2949, 0.8773], ["O", 0.1717, 0.8268, 0.9674], ["Dy", 0.2877, 0.4442, 0.8088], ["O", 0.2068, 0.3192, 0.6572], ["Er", 0.0779, 0.0156, 0.8198], ["Dy", 0.1086, 0.446, 0.8684], ["O", 0.1643, 0.8316, 0.6068], ["Dy", 0.4512, 0.1266, 0.8162], ["Dy", 0.1474, 0.6851, 0.8156]]}, "structure_after_r2scan": {"lattice_angstrom": [[9.228, 5.328, 0.0], [-9.228, 5.328, 0.0], [0.0, 0.0, 48.018]], "sites_fractional": [["Si", 0.0019, 0.4981, 0.57], ["Si", 0.1642, 0.8309, 0.5718], ["Si", 0.9987, 0.9978, 0.5714], ["Si", 0.1649, 0.3309, 0.5701], ["Si", 0.3347, 0.6689, 0.5718], ["Si", 0.3323, 0.1663, 0.5718], ["Si", 0.5022, 0.5052, 0.5709], ["Si", 0.6671, 0.8388, 0.5712], ["Si", 0.4992, 0.0015, 0.5713], ["Si", 0.6686, 0.338, 0.5716], ["Si", 0.8314, 0.6671, 0.5697], ["Si", 0.8342, 0.1667, 0.5701], ["C", 0.1674, 0.6676, 0.5581], ["C", 0.3311, 0.9991, 0.5588], ["C", 0.1667, 0.1651, 0.5581], ["C", 0.3329, 0.5006, 0.5583], ["C", 0.4992, 0.8355, 0.5582], ["C", 0.4995, 0.3347, 0.5588], ["C", 0.6668, 0.6701, 0.5575], ["C", 0.8347, 0.0013, 0.5575], ["C", 0.6665, 0.1684, 0.5584], ["C", 0.8351, 0.5012, 0.5578], ["C", 0.0003, 0.8328, 0.5581], ["C", 0.9999, 0.3326, 0.557], ["Si", 0.1669, 0.6672, 0.5186], ["Si", 0.3325, 0.9994, 0.5188], ["Si", 0.1667, 0.1662, 0.5185], ["Si", 0.3333, 0.5002, 0.5186], ["Si", 0.4997, 0.8337, 0.5187], ["Si", 0.4996, 0.3334, 0.5188], ["Si", 0.6666, 0.6674, 0.5183], ["Si", 0.8336, 0.0001, 0.5184], ["Si", 0.6665, 0.1668, 0.5186], ["Si", 0.8336, 0.5, 0.5183], ["Si", 0.0003, 0.8333, 0.5185], ["Si", 0.9999, 0.333, 0.518], ["C", 0.1667, 0.5, 0.5053], ["C", 0.3333, 0.8333, 0.5053], ["C", 0.1667, 1.0, 0.5053], ["C", 0.3333, 0.3333, 0.5053], ["C", 0.5, 0.6667, 0.5053], ["C", 0.5, 0.1667, 0.5053], ["C", 0.6667, 0.5, 0.5053], ["C", 0.8333, 0.8333, 0.5053], ["C", 0.6667, 1.0, 0.5053], ["C", 0.8333, 0.3333, 0.5053], ["C", 0.0, 0.6667, 0.5053], ["C", 0.0, 0.1667, 0.5053], ["Si", 0.1667, 0.5, 0.4658], ["Si", 0.3333, 0.8333, 0.4658], ["Si", 0.1667, 1.0, 0.4658], ["Si", 0.3333, 0.3333, 0.4658], ["Si", 0.5, 0.6667, 0.4658], ["Si", 0.5, 0.1667, 0.4658], ["Si", 0.6667, 0.5, 0.4658], ["Si", 0.8333, 0.8333, 0.4658], ["Si", 0.6667, 1.0, 0.4658], ["Si", 0.8333, 0.3333, 0.4658], ["Si", 0.0, 0.6667, 0.4658], ["Si", 0.0, 0.1667, 0.4658], ["C", 0.1667, 0.6667, 0.4527], ["C", 0.3333, 0.0, 0.4527], ["C", 0.1667, 0.1667, 0.4527], ["C", 0.3333, 0.5, 0.4527], ["C", 0.5, 0.8333, 0.4527], ["C", 0.5, 0.3333, 0.4527], ["C", 0.6667, 0.6667, 0.4527], ["C", 0.8333, 0.0, 0.4527], ["C", 0.6667, 0.1667, 0.4527], ["C", 0.8333, 0.5, 0.4527], ["C", 0.0, 0.8333, 0.4527], ["C", 0.0, 0.3333, 0.4527], ["Si", 0.1667, 0.6667, 0.4134], ["Si", 0.3333, 0.0, 0.4134], ["Si", 0.1667, 0.1667, 0.4134], ["Si", 0.3333, 0.5, 0.4134], ["Si", 0.5, 0.8333, 0.4134], ["Si", 0.5, 0.3333, 0.4134], ["Si", 0.6667, 0.6667, 0.4134], ["Si", 0.8333, 0.0, 0.4134], ["Si", 0.6667, 0.1667, 0.4134], ["Si", 0.8333, 0.5, 0.4134], ["Si", 0.0, 0.8333, 0.4134], ["Si", 0.0, 0.3333, 0.4134], ["C", 1.0, 0.5, 0.4004], ["C", 0.1667, 0.8333, 0.4004], ["C", 0.0, 0.0, 0.4004], ["C", 0.1667, 0.3333, 0.4004], ["C", 0.3333, 0.6667, 0.4004], ["C", 0.3333, 0.1667, 0.4004], ["C", 0.5, 0.5, 0.4004], ["C", 0.6667, 0.8333, 0.4004], ["C", 0.5, 1.0, 0.4004], ["C", 0.6667, 0.3333, 0.4004], ["C", 0.8333, 0.6667, 0.4004], ["C", 0.8333, 0.1667, 0.4004], ["Si", 1.0, 0.5, 0.361], ["Si", 0.1667, 0.8333, 0.361], ["Si", 0.0, 0.0, 0.361], ["Si", 0.1667, 0.3333, 0.361], ["Si", 0.3333, 0.6667, 0.361], ["Si", 0.3333, 0.1667, 0.361], ["Si", 0.5, 0.5, 0.361], ["Si", 0.6667, 0.8333, 0.361], ["Si", 0.5, 1.0, 0.361], ["Si", 0.6667, 0.3333, 0.361], ["Si", 0.8333, 0.6667, 0.361], ["Si", 0.8333, 0.1667, 0.361], ["C", 0.1667, 0.6667, 0.3478], ["C", 0.3333, 0.0, 0.3478], ["C", 0.1667, 0.1667, 0.3478], ["C", 0.3333, 0.5, 0.3478], ["C", 0.5, 0.8333, 0.3478], ["C", 0.5, 0.3333, 0.3478], ["C", 0.6667, 0.6667, 0.3478], ["C", 0.8333, 0.0, 0.3478], ["C", 0.6667, 0.1667, 0.3478], ["C", 0.8333, 0.5, 0.3478], ["C", 0.0, 0.8333, 0.3478], ["C", 0.0, 0.3333, 0.3478], ["H", 0.1667, 0.6667, 0.3255], ["H", 0.3333, 0.0, 0.3255], ["H", 0.1667, 0.1667, 0.3255], ["H", 0.3333, 0.5, 0.3255], ["H", 0.5, 0.8333, 0.3255], ["H", 0.5, 0.3333, 0.3255], ["H", 0.6667, 0.6667, 0.3255], ["H", 0.8333, 0.0, 0.3255], ["H", 0.6667, 0.1667, 0.3255], ["H", 0.8333, 0.5, 0.3255], ["H", 0.0, 0.8333, 0.3255], ["H", 0.0, 0.3333, 0.3255], ["Si", 0.0001, 0.5014, 0.0002], ["Si", 0.1672, 0.8325, 0.001], ["Si", 0.0047, 0.0008, 0.9994], ["Si", 0.1598, 0.3271, 0.0001], ["Si", 0.3319, 0.6626, 0.9981], ["Si", 0.3349, 0.1715, 0.9998], ["Si", 0.5003, 0.5001, 0.0006], ["Si", 0.6707, 0.8321, 0.9985], ["Si", 0.4967, 0.0003, 0.0001], ["Si", 0.6701, 0.3325, 0.9994], ["Si", 0.8316, 0.6649, 0.9994], ["Si", 0.8281, 0.1592, 0.9996], ["C", 0.1685, 0.6659, 0.0128], ["C", 0.3321, 0.0013, 0.0132], ["C", 0.1673, 0.1664, 0.0134], ["C", 0.3308, 0.4973, 0.0124], ["C", 0.5003, 0.8317, 0.011], ["C", 0.5037, 0.3347, 0.0127], ["C", 0.6668, 0.6664, 0.0129], ["C", 0.8353, 0.998, 0.0126], ["C", 0.6649, 0.1646, 0.0129], ["C", 0.8337, 0.5004, 0.0128], ["C", 0.9993, 0.8309, 0.0126], ["C", 0.9948, 0.3307, 0.0125], ["Si", 0.1672, 0.6663, 0.0523], ["Si", 0.333, 0.0005, 0.0524], ["Si", 0.1667, 0.1664, 0.0524], ["Si", 0.3327, 0.4996, 0.052], ["Si", 0.5, 0.8326, 0.0516], ["Si", 0.5009, 0.3335, 0.0522], ["Si", 0.6669, 0.6669, 0.0522], ["Si", 0.8337, 0.9996, 0.052], ["Si", 0.6663, 0.1664, 0.0523], ["Si", 0.8332, 0.5002, 0.0522], ["Si", 0.9995, 0.8327, 0.0522], ["Si", 0.9986, 0.3325, 0.0521], ["C", 0.1667, 0.5, 0.0654], ["C", 0.3333, 0.8333, 0.0654], ["C", 0.1667, 1.0, 0.0654], ["C", 0.3333, 0.3333, 0.0654], ["C", 0.5, 0.6667, 0.0654], ["C", 0.5, 0.1667, 0.0654], ["C", 0.6667, 0.5, 0.0654], ["C", 0.8333, 0.8333, 0.0654], ["C", 0.6667, 1.0, 0.0654], ["C", 0.8333, 0.3333, 0.0654], ["C", 0.0, 0.6667, 0.0654], ["C", 0.0, 0.1667, 0.0654], ["Si", 0.1667, 0.5, 0.1049], ["Si", 0.3333, 0.8333, 0.1049], ["Si", 0.1667, 1.0, 0.1049], ["Si", 0.3333, 0.3333, 0.1049], ["Si", 0.5, 0.6667, 0.1049], ["Si", 0.5, 0.1667, 0.1049], ["Si", 0.6667, 0.5, 0.1049], ["Si", 0.8333, 0.8333, 0.1049], ["Si", 0.6667, 1.0, 0.1049], ["Si", 0.8333, 0.3333, 0.1049], ["Si", 0.0, 0.6667, 0.1049], ["Si", 0.0, 0.1667, 0.1049], ["C", 0.1667, 0.6667, 0.118], ["C", 0.3333, 0.0, 0.118], ["C", 0.1667, 0.1667, 0.118], ["C", 0.3333, 0.5, 0.118], ["C", 0.5, 0.8333, 0.118], ["C", 0.5, 0.3333, 0.118], ["C", 0.6667, 0.6667, 0.118], ["C", 0.8333, 0.0, 0.118], ["C", 0.6667, 0.1667, 0.118], ["C", 0.8333, 0.5, 0.118], ["C", 0.0, 0.8333, 0.118], ["C", 0.0, 0.3333, 0.118], ["Si", 0.1667, 0.6667, 0.1573], ["Si", 0.3333, 0.0, 0.1573], ["Si", 0.1667, 0.1667, 0.1573], ["Si", 0.3333, 0.5, 0.1573], ["Si", 0.5, 0.8333, 0.1573], ["Si", 0.5, 0.3333, 0.1573], ["Si", 0.6667, 0.6667, 0.1573], ["Si", 0.8333, 0.0, 0.1573], ["Si", 0.6667, 0.1667, 0.1573], ["Si", 0.8333, 0.5, 0.1573], ["Si", 0.0, 0.8333, 0.1573], ["Si", 0.0, 0.3333, 0.1573], ["C", 1.0, 0.5, 0.1703], ["C", 0.1667, 0.8333, 0.1703], ["C", 0.0, 0.0, 0.1703], ["C", 0.1667, 0.3333, 0.1703], ["C", 0.3333, 0.6667, 0.1703], ["C", 0.3333, 0.1667, 0.1703], ["C", 0.5, 0.5, 0.1703], ["C", 0.6667, 0.8333, 0.1703], ["C", 0.5, 1.0, 0.1703], ["C", 0.6667, 0.3333, 0.1703], ["C", 0.8333, 0.6667, 0.1703], ["C", 0.8333, 0.1667, 0.1703], ["Si", 1.0, 0.5, 0.2097], ["Si", 0.1667, 0.8333, 0.2097], ["Si", 0.0, 0.0, 0.2097], ["Si", 0.1667, 0.3333, 0.2097], ["Si", 0.3333, 0.6667, 0.2097], ["Si", 0.3333, 0.1667, 0.2097], ["Si", 0.5, 0.5, 0.2097], ["Si", 0.6667, 0.8333, 0.2097], ["Si", 0.5, 1.0, 0.2097], ["Si", 0.6667, 0.3333, 0.2097], ["Si", 0.8333, 0.6667, 0.2097], ["Si", 0.8333, 0.1667, 0.2097], ["C", 0.1667, 0.6667, 0.2229], ["C", 0.3333, 0.0, 0.2229], ["C", 0.1667, 0.1667, 0.2229], ["C", 0.3333, 0.5, 0.2229], ["C", 0.5, 0.8333, 0.2229], ["C", 0.5, 0.3333, 0.2229], ["C", 0.6667, 0.6667, 0.2229], ["C", 0.8333, 0.0, 0.2229], ["C", 0.6667, 0.1667, 0.2229], ["C", 0.8333, 0.5, 0.2229], ["C", 0.0, 0.8333, 0.2229], ["C", 0.0, 0.3333, 0.2229], ["H", 0.1667, 0.6667, 0.2452], ["H", 0.3333, 0.0, 0.2452], ["H", 0.1667, 0.1667, 0.2452], ["H", 0.3333, 0.5, 0.2452], ["H", 0.5, 0.8333, 0.2452], ["H", 0.5, 0.3333, 0.2452], ["H", 0.6667, 0.6667, 0.2452], ["H", 0.8333, 0.0, 0.2452], ["H", 0.6667, 0.1667, 0.2452], ["H", 0.8333, 0.5, 0.2452], ["H", 0.0, 0.8333, 0.2452], ["H", 0.0, 0.3333, 0.2452], ["O", 0.145, 0.3164, 0.9665], ["Dy", 0.1896, 0.4988, 0.6316], ["O", 0.7283, 0.6694, 0.8956], ["Er", 0.157, 0.669, 0.9362], ["O", 0.3318, 0.1611, 0.6067], ["O", 0.6825, 0.1623, 0.9146], ["O", 0.4434, 0.0971, 0.7478], ["Dy", 0.418, 0.2796, 0.7599], ["O", 0.4957, 0.0127, 0.6059], ["Er", 0.8679, 0.3251, 0.9391], ["O", 0.6749, 0.347, 0.6056], ["O", 0.6043, 0.6606, 0.8388], ["O", 0.8444, 0.9425, 0.6634], ["O", 0.286, 0.1701, 0.8065], ["Dy", 0.6985, 0.715, 0.6325], ["O", 0.6201, 0.0424, 0.8009], ["O", 0.8418, 0.201, 0.6617], ["O", 0.3669, 0.8596, 0.9148], ["Dy", 0.9192, 0.6525, 0.8807], ["Er", 0.9278, 0.379, 0.6914], ["O", 0.5003, 0.5024, 0.9663], ["O", 0.1214, 0.4626, 0.9144], ["O", 0.4554, 0.4061, 0.912], ["Dy", 0.4215, 0.3537, 0.6362], ["O", 0.055, 0.5407, 0.6608], ["O", 0.6282, 0.4093, 0.7801], ["Dy", 0.3095, 0.4494, 0.9404], ["O", 0.1543, 0.3213, 0.6044], ["O", 0.7089, 0.7529, 0.7871], ["Er", 0.879, 0.8492, 0.9374], ["O", 0.0119, 0.4958, 0.6045], ["O", 0.6865, 0.9408, 0.7326], ["O", 0.6883, 0.1784, 0.7102], ["O", 0.2982, 0.423, 0.8566], ["O", 0.9482, 0.6203, 0.7917], ["O", 0.5482, 0.551, 0.6629], ["Er", 0.5243, 0.4966, 0.8716], ["Er", 0.698, 0.0073, 0.6869], ["Dy", 0.6412, 0.0906, 0.7538], ["O", 0.857, 0.274, 0.7682], ["O", 0.6889, 0.3399, 0.9649], ["Er", 0.6888, 0.5465, 0.6947], ["O", 0.9201, 0.0472, 0.8413], ["Dy", 0.0399, 0.2379, 0.7532], ["O", 0.4334, 0.3189, 0.7136], ["O", 0.7904, 0.9473, 0.9093], ["O", 0.275, 0.878, 0.8242], ["Dy", 0.8631, 0.1837, 0.8164], ["Er", 0.748, 0.6077, 0.815], ["O", 0.8284, 0.6651, 0.6041], ["Er", 0.8228, 0.8772, 0.7517], ["Dy", 0.4628, 0.1297, 0.6973], ["O", 0.6852, 0.8344, 0.9641], ["Dy", 0.558, 0.8008, 0.8124], ["O", 0.8172, 0.4564, 0.9075], ["O", 0.0295, 0.0607, 0.7228], ["O", 0.8297, 0.4796, 0.7156], ["O", 0.0773, 0.3908, 0.8156], ["Dy", 0.9765, 0.8859, 0.6884], ["O", 0.3198, 0.6474, 0.9631], ["O", 0.9963, 0.9935, 0.6054], ["Dy", 0.6716, 0.1821, 0.6309], ["O", 0.5607, 0.8707, 0.857], ["Er", 0.2107, 0.2485, 0.698], ["O", 0.92, 0.7826, 0.8414], ["Er", 0.3183, 0.01, 0.9418], ["O", 0.5207, 0.2422, 0.6569], ["O", 0.6691, 0.8486, 0.6048], ["O", 0.858, 0.678, 0.6636], ["O", 0.8204, 0.6613, 0.9646], ["O", 0.0516, 0.7951, 0.9132], ["Dy", 0.8305, 0.4622, 0.7604], ["O", 0.8085, 0.7397, 0.7184], ["O", 0.9567, 0.0542, 0.7838], ["O", 0.342, 0.1805, 0.9658], ["O", 0.8375, 0.1687, 0.6046], ["O", 0.2593, 0.3494, 0.7654], ["Er", 0.7592, 0.865, 0.8689], ["O", 0.8073, 0.1432, 0.9654], ["Dy", 0.3659, 0.8668, 0.8696], ["Er", 0.9772, 0.6403, 0.63], ["O", 0.3301, 0.6665, 0.6059], ["O", 0.4854, 0.0032, 0.9658], ["O", 0.2204, 0.0285, 0.677], ["O", 0.5076, 0.9891, 0.667], ["O", 0.8653, 0.2829, 0.8559], ["Dy", 0.3262, 0.9934, 0.6346], ["O", 0.6784, 0.4492, 0.8511], ["O", 0.1278, 0.6325, 0.8608], ["O", 0.0024, 0.5109, 0.9657], ["O", 0.3402, 0.6425, 0.8038], ["O", 0.5129, 0.52, 0.6052], ["Dy", 0.6243, 0.9636, 0.9363], ["O", 0.4684, 0.1001, 0.8603], ["O", 0.0818, 0.3436, 0.7127], ["O", 0.0155, 0.9978, 0.9657], ["Dy", 0.6535, 0.4831, 0.9378], ["Er", 0.9786, 0.1356, 0.6322], ["Dy", 0.6842, 0.2681, 0.8772], ["O", 0.1778, 0.8328, 0.9665], ["Dy", 0.2855, 0.4171, 0.8108], ["O", 0.2008, 0.3034, 0.6565], ["Er", 0.0483, 0.9902, 0.8178], ["Dy", 0.0965, 0.4164, 0.8696], ["O", 0.1582, 0.8239, 0.6076], ["Dy", 0.4377, 0.0914, 0.8168], ["Dy", 0.1403, 0.6467, 0.8149]]}, "definitions": "The barrier for holes is the channel's valence edge less the insulator's, and that for electrons is the insulator's conduction edge less the channel's. By our own rule, the glass's valence edge passes over one filled level for every 20 anions, which in oxides usually puts it 0.2 to 0.7 eV under the highest, and with nitrogen can put it further. Its conduction edge passes over up to as many empty levels that are spread over fewer than ten atoms.", "run_times": ["r²SCAN and HSE06 on the channel's crystal in our DFT code (8 atoms): 8 s on 16 vCPUs (Intel Xeon).", "melt, quench and vibrations of the glass with PET-MAD, 6 runs (100 atoms): 911 to 1,577 s each on 4 vCPUs (AMD EPYC, Intel Xeon).", "r²SCAN relaxation of the glass in our DFT code, 6 runs (100 atoms): 130 to 824 s each on 16 vCPUs (Intel Xeon).", "levels of the glass in our DFT code, once with HSE06 and twice with dielectric-dependent PBE0, 6 runs (100 atoms): 426 to 538 s each on 16 vCPUs (Intel Xeon).", "melt and quench of the insulator on the channel with PET-MAD, 10 runs (275 atoms): 798 to 2,029 s each on 16 vCPUs (AMD EPYC, Intel Xeon).", "r²SCAN relaxation of the stack in our DFT code, 10 runs (371 atoms): 338 to 924 s each on 16 vCPUs (Intel Xeon)."]}